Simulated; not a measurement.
{"formula": "Sr2AlNbO6", "space_group": "Fm-3m", "property": "infrared spectrum", "method": {"name": "r²SCAN, from the harmonic vibrations at Γ and the Born charges", "program": "dft", "known_error": "In our tests of r²SCAN on 200 measured infrared and Raman lines of 41 crystals, half of the frequencies were within 1.6% and nine in ten within 7%, soft ones worst, but no intensity was compared with a measurement."}, "notes": ["By symmetry, the optical modes are A1g + Eg + 2T2g, seen in Raman spectra alone; 4T1u, seen in infrared spectra alone; and T1g + T2u, seen in neither.", "The lines are at their harmonic, transverse frequencies. Stability away from Γ wasn't calculated. Intensities are areas, averaged over directions and for a mole of the formula as it's written. A relative one has the largest as 100, and is null where symmetry forbids the line. Only the main shares of the kinetic energy are given. A line with no motion named may still stretch bonds.", "The remaining notes are on the crystal's structure and ground state.", "In a wide-gap oxide of Ti, V, Nb, Ta, Mo or W, the gap in r²SCAN is typically 0 to 15% below the measured edge of absorption, by our tests."], "values": {"infrared_active_lines": 4, "strongest_line_cm-1": 306, "its_intensity_km_per_mol": 6349, "total_intensity_km_per_mol": 11637, "highest_polar_longitudinal_frequency_cm-1": 782, "lines": [{"frequency_cm-1": 44, "symmetry": "T1g", "relative_intensity": null, "raman_active": false, "kinetic_energy": "O 100%"}, {"frequency_cm-1": 142, "symmetry": "T2g", "relative_intensity": null, "raman_active": true, "kinetic_energy": "Sr 100%"}, {"frequency_cm-1": 151, "symmetry": "T1u", "relative_intensity": 26, "raman_active": false, "kinetic_energy": "Sr 54%, O 30%"}, {"frequency_cm-1": 285, "symmetry": "T2u", "relative_intensity": null, "raman_active": false, "kinetic_energy": "O 100%"}, {"frequency_cm-1": 306, "symmetry": "T1u", "relative_intensity": 100, "raman_active": false, "kinetic_energy": "O 47%, Nb 45%"}, {"frequency_cm-1": 439, "symmetry": "T1u", "relative_intensity": 19, "raman_active": false, "kinetic_energy": "Al 83%", "motion": "stretches Al–O"}, {"frequency_cm-1": 463, "symmetry": "T2g", "relative_intensity": null, "raman_active": true, "kinetic_energy": "O 100%"}, {"frequency_cm-1": 551, "symmetry": "Eg", "relative_intensity": null, "raman_active": true, "kinetic_energy": "O 100%", "motion": "stretches Nb–O and Al–O"}, {"frequency_cm-1": 636, "symmetry": "T1u", "relative_intensity": 39, "raman_active": false, "kinetic_energy": "O 96%", "motion": "stretches Nb–O"}, {"frequency_cm-1": 849, "symmetry": "A1g", "relative_intensity": null, "raman_active": true, "kinetic_energy": "O 100%", "motion": "stretches Nb–O and Al–O"}]}, "structure": {"cell": {"a": 7.788}, "sites": [["Sr", "8c", 0.25, 0.25, 0.25], ["Al", "4a", 0, 0, 0], ["Nb", "4b", 0.5, 0.5, 0.5], ["O", "24e", 0.2455, 0, 0]], "relaxed_in": "r²SCAN", "starting_structure": "a calculated one from the Materials Cloud three-dimensional crystals database, as copied in the data set Massive Atomic Diversity"}, "ground_state": {"method": "r²SCAN", "program": "dft", "energy_above_hull_meV_per_atom": 0, "magnetic_order": "none"}, "notes_on_the_results": {"notes": ["The Born charges, as means over directions and each element's atoms, are 2.55 for Sr, 4.10 for Al, 6.23 for Nb and −2.57 for O. A flat surface's strongest phonon polariton, at which the permittivity is −1, lies at 744 cm⁻¹."]}, "run_times": {"this_property": ["r²SCAN DFPT Γ-point phonons, permittivity and Born charges with their ground state (10 atoms, 4×4×4 k-mesh, 4×4×4 k-mesh for the density and further k-points of its own for the field's response): 24 s on 4 vCPUs (AMD EPYC)."]}}